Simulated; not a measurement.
{"formula": "RbGeI3", "space_group": "Pm-3m", "property": "Bader charges", "method": {"name": "r²SCAN+rVV10, with Bader's analysis of the density", "program": "our DFT code", "known_error": "In our tests on over 100 crystals, our DFT code's and VASP's mean charges of an element differed by 0.01 e in the median, and by about 0.3 e at most, in perchlorates, where our DFT code's match a calculation with all the electrons."}, "notes": ["A Bader charge is not an oxidation state: in a salt it's usually smaller, and in an alloy it also counts how the atoms share the space.", "Our own script averages the atoms' charges, and gives any maximum of the density on a bond between two like atoms of a non-metal or metalloid to those atoms.", "The values leave out spin–orbit coupling.", "The remaining notes are on the crystal's structure and ground state.", "A real form can lie above another if it is made at high pressure or temperature. DFT can also misrank two forms, as r²SCAN puts rutile above anatase, and hcp Co above bcc.", "The ground state's two gaps alone don't show whether spin–orbit coupling has inverted the bands.", "With spin–orbit coupling a gap in r²SCAN+rVV10 is usually too narrow, unless the bands are inverted, so it needn't be nearer the real one than the gap without."], "caution": "The crystal's structure or ground state is in some doubt; see the notes after the results.", "structure": {"cell": {"a": 5.848}, "sites": [["Rb", "1a", 0, 0, 0], ["Ge", "1b", 0.5, 0.5, 0.5], ["I", "3c", 0, 0.5, 0.5]], "relaxed_in": "r²SCAN+rVV10", "starting_structure": "a calculated one from the Materials Project"}, "values": {"mean_charges_e": {"Rb": 0.88, "Ge": 0.73, "I": -0.54}, "mean_basin_volumes_Å3": {"Rb": 33.4, "Ge": 18.3, "I": 49.4}}, "ground_state": {"method": "r²SCAN+rVV10", "program": "our DFT code", "energy_above_hull_meV_per_atom": 41, "magnetic_order": "none"}, "notes_on_the_results": {"notes": ["The remaining notes are on the crystal's structure and ground state.", "The crystal lies 41 meV per atom above another structure of this formula, one from the Materials Project in space group P2_12_12_1.", "In r²SCAN+rVV10, a gap as narrow as this crystal's is often half the real one, or less."]}, "run_times": {"this_property": ["Our DFT code, r²SCAN+rVV10 single point with Bader charges (5 atoms, 256 k-points): 9 s on 4 vCPUs (AMD EPYC)."]}}